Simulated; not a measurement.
{"formula": "Y4CuTeSe2", "space_group": "P2/m", "property": "Bader charges", "method": {"name": "r²SCAN+rVV10, with Bader's analysis of the density", "program": "our DFT code", "known_error": "In our tests on over 100 crystals, our DFT code's and VASP's mean charges of an element differed by 0.01 e in the median, and by about 0.3 e at most, in perchlorates, where our DFT code's match a calculation with all the electrons."}, "notes": ["Sites are numbered by element in the order of the structure's list, and are given only where an element's atoms differ by 0.05 e or more.", "A Bader charge is not an oxidation state: in a salt it's usually smaller, and in an alloy it also counts how the atoms share the space.", "Our own script averages the atoms' charges, and gives any maximum of the density on a bond between two like atoms of a non-metal or metalloid to those atoms.", "Electrons between the atoms, as in an electride, count as an atom's unless the density has a maximum there.", "The values leave out spin–orbit coupling."], "values": {"mean_charges_e": {"Y": 1.67, "Cu": -1.98, "Te": -1.55, "Se": -1.57}, "charges_of_unlike_sites_e": {"Se1": -1.64, "Se2": -1.5}, "mean_basin_volumes_Å3": {"Y": 16.6, "Cu": 31.3, "Te": 37.8, "Se": 32.2}}, "structure": {"cell": {"a": 7.211, "b": 4.027, "c": 7.254, "beta": 108.19}, "sites": [["Y", "2m", 0.2293, 0, 0.7429], ["Y", "2n", 0.2303, 0.5, 0.2425], ["Cu", "1a", 0, 0, 0], ["Te", "1e", 0.5, 0.5, 0], ["Se", "1f", 0, 0.5, 0.5], ["Se", "1g", 0.5, 0, 0.5]], "relaxed_in": "r²SCAN+rVV10", "starting_structure": "a calculated one from the Alexandria database"}, "ground_state": {"method": "r²SCAN+rVV10", "program": "our DFT code", "energy_above_hull_meV_per_atom": 67, "magnetic_order": "none"}, "run_times": {"this_property": ["Our DFT code, r²SCAN+rVV10 single point with Bader charges (8 atoms, 420 k-points): 16 s on 16 vCPUs (AMD EPYC)."]}}